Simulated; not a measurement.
{"material": "amorphous Si₅₁Ta₂₈Sc₂₁ oxide", "family": "silicate, aluminate and oxynitride glasses", "design": {"Al": 0, "Mg": 0, "Sr": 0, "La": 0, "Y": 0, "Sc": 21, "Ta": 28, "Ti": 0, "nitrogen": 0}, "nominal_atomic_percent": {"Si": 16.8, "Ta": 9.23, "Sc": 6.92, "O": 67.05}, "method": "A learned potential (a NEP fitted to r²SCAN) cooled 16 melts of about 398 atoms from 3724 K at 7 K/ps in LAMMPS. Anions were kept from pairing in the melts, and any percentage of N in the name is of the anions. The densities and neighbours are the potential's, at 300 K, over the 16 that stayed amorphous. The mean coordination counts the anions around a cation, which lie within 2.75 Å of Sc, 2.1 Å of Si and 2.6 Å of Ta. The neighbours are counted in the same way. The rest are means over small cells, which the potential quenched faster. r²SCAN in the DFT code relaxed the atoms without spin, in a cell whose volume the potential had set, and HSE06 was run on the result. A gap lies between a cell's highest filled and lowest empty levels at Γ, so tail and defect states count. The formation energy is from the elements' crystals and O₂ and N₂ molecules, with no correction. The quench is many orders of magnitude faster than any real melt's, and the glass has no hydrogen or pores, so a deposited film may be denser or lighter. This composition may crystallise or unmix when it is really melted.", "check_against_measurements": {"summary": "This method's density was compared with 56 measurements on bulk silicate, aluminate and oxynitride glasses, of which 23 were new after the potential's last refit. It was 4% low on average and 11% low at worst, in the only glass with Ta, and a change between two glasses was off by 3.7% (root mean square). Only one glass had Ti, and every one with nitrogen also had Mg, Sr, Sc, Y or La. The number density is the same quantity over the known mean mass, so it has the same errors. No deposited film was compared, and nor was any gap, formation energy or coordination number.", "properties": {"density": {"bar": "met", "least_change_taken_as_resolved": "8%"}, "number density": {"bar": "met", "least_change_taken_as_resolved": "8%"}}}, "density_g_per_cm3": {"mean": 4.006, "standard_error": 0.027}, "atoms_per_nm3": {"mean": 68.447, "standard_error": 0.444}, "mean_coordination": {"mean": 4.722, "standard_error": 0.015}, "formation_energy_ev_per_atom": {"mean": -3.049, "standard_error": 0.008}, "r2scan_gap_ev": {"mean": 4.0, "standard_error": 0.132}, "hse06_gap_ev": {"mean": 5.139, "standard_error": 0.146}, "each_glass_density_g_per_cm3": [4.039, 4.122, 4.071, 4.126, 3.986, 4.184, 4.012, 4.007, 3.826, 3.995, 3.968, 3.832, 4.037, 4.099, 3.969, 3.826], "neighbours": {"Sc": {"O": {"number": 5.586, "distance_angstrom": 2.154}}, "Si": {"O": {"number": 4.005, "distance_angstrom": 1.629}}, "Ta": {"O": {"number": 5.384, "distance_angstrom": 1.974}}}, "small_cells": {"asked": 6, "relaxed": 6, "with_hse06": 6, "whose_relaxation_ended_early": 0, "with_crystalline_order": 0}, "run_times": ["a learned potential's quench at 7 K/ps in LAMMPS, 4 melts to a run, 4 runs (397 to 398 atoms): 2,697 to 3,364 s each on 4 vCPUs (AMD EPYC, Intel Xeon).", "a learned potential's quench of 6 small cells in LAMMPS (79 atoms): 188 s on 4 vCPUs (AMD EPYC).", "r²SCAN relaxation, 6 runs (79 to 82 atoms): 34 to 76 s each on 16 vCPUs (AMD EPYC, Intel Xeon).", "r²SCAN single point, 6 runs (79 to 82 atoms): 5 to 16 s each on 16 vCPUs (AMD EPYC, Intel Xeon).", "HSE06 single point, 6 runs (79 to 82 atoms): 19 to 26 s each on 16 vCPUs (AMD EPYC, Intel Xeon)."]}